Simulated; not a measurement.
{"formula": "Pt7SnSb2", "space_group": "I4/mmm", "property": "optical response and colour of a metal", "method": {"name": "r²SCAN", "program": "dft", "known_error": "In our tests on 21 metals, its reflectance near 633 nm missed the measured one by 4 percentage points in the median, but by 19 to 28 in copper, TiN and AuAl₂, and in an earlier test by 38 in VN."}, "notes": ["The spectrum is that of independent particles, without local fields or spin–orbit coupling. The free electrons' damping isn't calculated, but taken as 0.1 eV. The transitions between bands are smeared by 0.1 eV, and their lifetimes, which would smooth peaks and dips, are left out.", "A reflectance is a flat surface's at normal incidence, and the colour is that of its mirror reflection in daylight. They and ε are means over polarisations. The film is free-standing and has that mean ε, and the sunlight is AM1.5G. The sphere is far smaller than the wavelength, and a value for a range is a mean over photon energy.", "The lowest plasmon is taken as the first energy at which ε₁ rises through zero with an ε₂ under 2, or under 5 if that zero is sharp. The strongest peak of energy loss can lie far higher. Over 8 eV ε₁ often grazes zero, so the plasmon can be many eV wide, and another zero could have counted. Its energy hasn't been tested against measurement."], "structure": {"cell": {"a": 3.979, "c": 22.882}, "sites": [["Pt", "2a", 0, 0, 0], ["Pt", "4d", 0, 0.5, 0.25], ["Pt", "8g", 0, 0.5, 0.09], ["Sn", "2b", 0, 0, 0.5], ["Sb", "4e", 0, 0, 0.1687]], "relaxed_in": "r²SCAN", "starting_structure": "a calculated one from the Alexandria database"}, "values": {"unscreened_plasma_energy_of_free_electrons_eV": 3.52, "least_unscreened_plasma_energy_over_polarisations_eV": 3.41, "polarisation_of_plasmon_and_onset": "none, as they are those of the mean ε", "lowest_plasmon_eV": 19.78, "interband_onset_eV": null, "reflectance_percent": {"450 nm": 54, "550 nm": 59, "633 nm": 62, "650 nm": 63}, "permittivity_at_633_nm": {"ε1": -6.3, "ε2": 21}, "interband_ε2": {"0.5 eV": 55, "0.75 eV": 74, "1 eV": 64, "1.25 eV": 49, "1.5 eV": 38, "2 eV": 21, "3 eV": 14, "5 eV": 6.7}, "plasmonic_quality_−ε1/ε2_at_633_nm": 0.3, "colour_CIELAB": {"L*": 81, "a*": 1, "b*": 4, "C*": 4}, "sunlight_absorbed_by_an_opaque_piece_percent": 37, "daylight_through_a_10_nm_film_percent": 22, "width_of_hyperbolic_range_eV": 0.0, "absorption_of_a_small_sphere_in_water_um2_per_um3": {"400 to 700 nm": 15, "700 to 1350 nm": 3.2}, "mean_interband_ε2_from_800_to_2500_nm": 59}, "ground_state": {"method": "r²SCAN", "program": "dft", "energy_above_hull_meV_per_atom": 15, "magnetic_order": "none"}, "notes_on_the_results": {"notes": ["The free electrons' plasma energy is 3.52 eV (3.4 across c and 3.7 along c). The mean ε₁ first rises through zero at 0.35 eV, but with an ε₂ of 56 that is too damped to count as a plasmon. The lowest zero that is sharp, or has little loss, is the plasmon at 19.78 eV.", "Up to 8 eV, the mean ε₂ of the transitions between bands has a local peak of 74 at 0.8 eV. It is already over 1 at 0.3 eV, the lowest energy that is looked at, so no onset is given. A clear window, in which it stays under 1 just above the plasmon, is looked for only where the plasmon lies under 5 eV.", "At 633 nm, by axis, ε is −1.1 + 22i across c and −17 + 19i along c. Depending on the polarisation, it reflects 56% across c and 73% along c, a contrast of 16 points by the unrounded values.", "The absorption of a small sphere of it in water has no strong, clear peak between 0.5 and 5 eV, but rises to 67 μm² per μm³ by 5 eV. The sphere's plasmon needs ε₁ near −3.5 and a small ε₂.", "From 0.97 eV to 1.46 eV, ε₁ is negative for one polarisation and positive for another, and that is the widest of several such stretches. But to count as hyperbolic it has to be larger in size than ε₂ in both, and no such range is 0.05 eV wide. Within that stretch it comes nearest at 1.20 eV, where ε is 13 + 38i across c and −36 + 80i along c."]}, "run_times": {"this_property": ["r²SCAN single point with independent-particle optics (10 atoms, 324 k-points, 162-point k-mesh for the optics, 175 bands, k·p interpolation between the k-points): 4.4 min on 4 vCPUs (AMD EPYC)."]}}